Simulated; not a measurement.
{"reaction": "Si(OiPr)4 + NH3 → Si(NH2)(OiPr)3 + iPrOH", "what": "Exchange of OiPr in tetraisopropoxysilane with NH3, in the gas", "ligands": {"OiPr": "isopropoxo", "NH2": "amido"}, "about": "Each species is calculated as one uncharged molecule in vacuum, in its lowest form found, whatever its form in a real solid, liquid or vapour. Molecules are chosen to fill series, and some have never been made.", "series": ["Exchange of OiPr in M(OiPr)4 with NH3, in the gas", "Exchange of X in SiX4 with NH3, in the gas", "Exchange of OiPr in Si(OiPr)4 with a co-reactant, in the gas"], "method": {"program": "The DFT code, in Gaussian basis sets, with all electrons and scalar relativity (X2C).", "structures": "Shapes, conformers and spins were searched with the learned potential OrbMol-v2. The lowest few of each spin were then relaxed in PBE0-D3(BJ), which also gave the harmonic vibrations. That used x2c-TZVPPall on C and H, and the energies' basis on other atoms.", "energies": "Single points on those structures, each with a search for lower electronic states, in x2c-TZVPPall (quadruple zeta from K on) with added diffuse functions, and with no counterpoise correction. Open shells are unrestricted, and so is a singlet where that lowers it. Each species has the spin that is lowest in ωB97M-V, which is the main method. ωB97M(2) is a double hybrid.", "CCSD(T)": "On restricted Hartree–Fock orbitals, in x2c-TZVPPall, plus MP2's change on going to x2c-QZVPPall with added diffuse functions. Hf to Hg instead have cc-pwCVTZ-PP and cc-pwCVQZ-PP, with core potentials. The valence is correlated, with any shells just under it, and the rest is frozen. It isn't extrapolated to a complete basis.", "thermal_terms": "An ideal gas at 1 bar, of rigid rotors with PBE0-D3(BJ)'s unscaled harmonic vibrations. The entropy of modes under about 100 cm⁻¹ is damped by Grimme's formula. Only one conformer counts, so entropies and free energies of floppy molecules are rough. All the methods share these terms, and the spin–orbit shift.", "charges_and_bond_orders": "Intrinsic charges and spin populations come from the DFT code's own form of intrinsic atomic orbitals, and bond orders are Wiberg–Mayer indices in similar orbitals.", "spin_orbit_coupling": "Only degenerate radicals' first-order lowering is counted, from their PBE0 orbitals, or for a free atom from the DFT code's built-in PBE atom."}, "check_against_measurements": "This reaction counts as unchecked, as the check had too few cases like it. On 30 measured exchange enthalpies (nearly all the mean, per ligand, of replacing all of a centre's halides, methyls or hydrides with HF or water), ωB97M-V is off by a mean of 5 kJ/mol (11%), and passes the marks that were set beforehand.", "check_of_the_search": "Of 139 random reactions that were searched again, with 2.5 times the effort and other random starts, 0 of 263 species and 2 of 32 saddles came out over 4 kJ/mol lower. The largest fall in a barrier was 41 kJ/mol (13%). The reaction enthalpies moved by a mean of 0.1 kJ/mol (0.04%). That leaves out 1 whose repeat hadn't ended.", "products_less_reactants": {"enthalpy_at_298_K_kJ_per_mol": {"ωB97M-V": 55.8, "PBE0-D3(BJ)": 52.0, "r²SCAN-D4": 56.7, "ωB97M(2)": 56.7, "CCSD(T)": 58.5}, "agreement": "The 5 values agree on its sign. They span 6 kJ/mol, or 12% of ωB97M-V's.", "its_parts_kJ_per_mol": {"ωB97M-V electronic energy": 57.1, "spin–orbit shift": 0.0, "PBE0-D3(BJ) zero-point energy": 1.9, "heating to 298 K": -3.1}, "PBE0-D3(BJ)_entropy_at_298_K_J_per_mol_K": 52, "ωB97M-V_Gibbs_energy_at_1_bar_kJ_per_mol": {"298 K": 40, "500 K": 27, "700 K": 13}, "D3(BJ)_dispersion's_part_of_PBE0's_value_kJ_per_mol": 6.2}, "barrier": {"path": "One step, in the reactant's spin, in which one molecule of the co-reactant binds to the centre, and passes a hydrogen to the leaving ligand's donor atom. No other mechanism was searched, and one may be faster. Any complex of the two reactants isn't calculated here. Where a Lewis acid meets a base such as NH3 or H2O, the barrier from their complex can be higher by 100 kJ/mol or more.", "search": "It's the lowest found in 48 tries with the learned potential OrbMol-v2, refined in PBE0-D3(BJ). Only the potential's own saddle, which lies close by, was followed downhill to both sides.", "check_against_measurements": "This kind of step is unchecked, as the check had no such case. A check on 9 measured activation energies (of β-hydride elimination from alkyls of B, Al and Ga, and of the decay of SiH4, Si2H6 and GeH4) missed its marks, as only 5 gave a saddle in PBE0. With ωB97M-V added for such saddles, 9 of the same cases give one, and ωB97M-V is off by a mean of 10 kJ/mol (6.3%), and most on Si2H6, whose saddle lies under its products. Its changes between like molecules are 83% off, and too few are clear for a verdict.", "from_the_separate_reactants_to_the_saddle_without_tunnelling": {"enthalpy_at_298_K_kJ_per_mol": {"ωB97M-V": 120.8, "PBE0-D3(BJ)": 113.3, "r²SCAN-D4": 112.7, "ωB97M(2)": 126.2}, "agreement": "The 4 values agree on its sign. They span 14 kJ/mol, or 11% of ωB97M-V's.", "its_parts_kJ_per_mol": {"ωB97M-V electronic energy": 127.6, "spin–orbit shift": 0.0, "PBE0-D3(BJ) zero-point energy": -0.3, "heating to 298 K": -6.5}, "PBE0-D3(BJ)_entropy_at_298_K_J_per_mol_K": -168, "ωB97M-V_Gibbs_energy_at_1_bar_kJ_per_mol": {"298 K": 171, "500 K": 204, "700 K": 236}, "D3(BJ)_dispersion's_part_of_PBE0's_value_kJ_per_mol": -19.6}, "saddle_in_PBE0-D3(BJ)": {"imaginary_wavenumber_cm⁻¹": 1100, "breaking": [{"bond": "N–H", "length_Å": 1.249, "order": 0.46}, {"bond": "Si–O", "length_Å": 1.994, "order": 0.36}], "forming": [{"bond": "O–H", "length_Å": 1.222, "order": 0.38}, {"bond": "Si–N", "length_Å": 1.854, "order": 0.58}], "moving_hydrogen's_intrinsic_charge_e": 0.35, "centre's_intrinsic_charge_e": 1.71, "atoms_Å": "Si 0.000 0.000 0.000; C 3.080 -1.615 0.844; C 2.014 -1.896 -0.198; C 1.940 -3.375 -0.526; O 0.751 -1.479 0.274; H 4.064 -1.933 0.491; H 2.852 -2.159 1.764; H 3.116 -0.549 1.064; H 2.274 -1.341 -1.110; H 1.177 -3.575 -1.280; H 2.898 -3.739 -0.901; H 1.683 -3.941 0.373; C -1.671 -2.518 -1.744; C -0.780 -1.394 -2.231; C -1.159 -0.919 -3.617; O -0.883 -0.282 -1.359; H -1.621 -3.375 -2.419; H -2.709 -2.178 -1.697; H -1.357 -2.844 -0.752; H 0.255 -1.749 -2.252; H -0.505 -0.105 -3.935; H -1.078 -1.732 -4.341; H -2.188 -0.553 -3.622; C -2.067 3.738 -0.420; C -2.028 2.243 -0.673; C -3.398 1.608 -0.523; O -1.098 1.651 0.211; H -2.738 4.235 -1.123; H -2.419 3.942 0.594; H -1.071 4.171 -0.526; H -1.675 2.058 -1.693; H -3.342 0.538 -0.727; H -3.778 1.758 0.492; H -4.112 2.054 -1.218; C 1.778 3.170 0.547; C 1.558 2.205 -0.598; C 2.738 2.157 -1.548; O 1.366 0.900 -0.085; H 0.904 3.183 1.197; H 1.949 4.182 0.174; H 2.649 2.866 1.131; H 0.669 2.514 -1.155; H 2.923 3.141 -1.984; H 2.550 1.450 -2.357; H 3.638 1.839 -1.018; N -0.954 -0.133 1.585; H -1.396 0.961 1.174; H -1.574 -0.932 1.584; H -0.371 -0.190 2.409"}}, "rates": {"method": "Transition-state theory for this one path, with no tunnelling or recrossing, for a free precursor molecule in 100 Pa of the co-reactant. It's capped where the step or its reverse would outrun the collisions of hard spheres 5 Å across. Where the two bind by over about 90 kJ/mol, most of the precursor can be held as their complex, and reacts more slowly than this. It's the forward rate alone, in the high-pressure limit, so a small molecule at a reactor's pressure can be far slower, and a surface far faster. The rates aren't checked against measurements, and an error of 10 kJ/mol changes one 8-fold at 300 °C. The methods share their entropies, whose error can be tenfold too, and isn't in the spread.", "200 °C": {"log10_of_the_rate_per_s": {"ωB97M-V": -12.0, "PBE0-D3(BJ)": -11.2, "r²SCAN-D4": -11.1, "ωB97M(2)": -12.6}, "spread_across_methods_in_powers_of_ten": 1.5, "in_ωB97M-V": {"set_by": "the saddle", "ΔH_kJ_per_mol": 121, "log10_of_the_prefactor_of_exp(−ΔH/RT)_per_s": 1.4}}, "300 °C": {"log10_of_the_rate_per_s": {"ωB97M-V": -9.6, "PBE0-D3(BJ)": -8.9, "r²SCAN-D4": -8.8, "ωB97M(2)": -10.0}, "spread_across_methods_in_powers_of_ten": 1.2, "in_ωB97M-V": {"set_by": "the saddle", "ΔH_kJ_per_mol": 122, "log10_of_the_prefactor_of_exp(−ΔH/RT)_per_s": 1.6}}, "400 °C": {"log10_of_the_rate_per_s": {"ωB97M-V": -7.8, "PBE0-D3(BJ)": -7.2, "r²SCAN-D4": -7.2, "ωB97M(2)": -8.2}, "spread_across_methods_in_powers_of_ten": 1.0, "in_ωB97M-V": {"set_by": "the saddle", "ΔH_kJ_per_mol": 123, "log10_of_the_prefactor_of_exp(−ΔH/RT)_per_s": 1.7}}}, "species": [{"species": "Si(OiPr)4", "name": "tetraisopropoxysilane", "formula": "C12H28O4Si", "spin": "singlet", "starts_relaxed": {"by the learned potential": 48, "by DFT, until clearly higher": 2}, "in_PBE0-D3(BJ)": {"bonds_to_the_centre": [{"ligand": "OiPr", "count": 4, "distances_Å": {"Si–O": 1.626}, "bond_order": 0.77, "relaxed_force_constant_N_per_m": 497, "ligand's_intrinsic_charge_e": -0.45}], "angles_degrees": {"O–Si–O": [108, 113]}, "centre's_charge_e": {"intrinsic": 1.8, "Bader": 3.27}, "dipole_moment_D": 0.0, "highest_filled_level_eV": -7.96, "orbital_gap_eV": 7.76, "zero_point_energy_kJ_per_mol": 1042.8, "entropy_at_298_K_J_per_mol_K": 653, "strongest_harmonic_infrared_bands_[cm⁻¹,km/mol]": [[1073, 437], [1084, 650], [1152, 444], [1200, 157], [1411, 164]], "atoms_Å": "Si 0.000 0.000 0.000; C -0.275 -3.445 0.808; C -0.420 -2.140 1.561; C -1.358 -2.247 2.743; O -0.934 -1.145 0.678; H 0.123 -4.225 1.461; H 0.401 -3.320 -0.038; H -1.248 -3.770 0.433; H 0.569 -1.827 1.920; H -1.001 -2.995 3.453; H -1.438 -1.289 3.259; H -2.355 -2.538 2.404; C -1.536 1.071 -3.303; C -1.724 0.263 -2.038; C -3.168 0.205 -1.589; O -0.937 0.862 -1.011; H -0.485 1.092 -3.594; H -1.867 2.099 -3.142; H -2.115 0.645 -4.124; H -1.366 -0.760 -2.215; H -3.541 1.213 -1.398; H -3.254 -0.379 -0.672; H -3.792 -0.256 -2.357; C 2.548 -0.691 -2.728; C 2.298 -0.048 -1.382; C 3.516 -0.074 -0.484; O 1.233 -0.751 -0.747; H 3.354 -0.180 -3.257; H 2.830 -1.738 -2.595; H 1.650 -0.654 -3.345; H 1.997 0.996 -1.539; H 3.827 -1.106 -0.307; H 4.347 0.464 -0.945; H 3.288 0.391 0.475; C -0.068 3.317 1.267; C -0.155 1.927 1.860; C 0.339 1.866 3.288; O 0.638 1.034 1.079; H 0.968 3.662 1.276; H -0.426 3.311 0.237; H -0.673 4.020 1.843; H -1.202 1.595 1.832; H -0.245 2.530 3.927; H 1.386 2.173 3.334; H 0.263 0.851 3.679"}}, {"species": "NH3", "name": "ammonia", "formula": "H3N", "smiles": "N", "spin": "singlet"}, {"species": "Si(NH2)(OiPr)3", "name": "aminotriisopropoxysilane", "formula": "C9H23NO3Si", "spin": "singlet", "starts_relaxed": {"by the learned potential": 48, "by DFT, until clearly higher": 2}, "in_PBE0-D3(BJ)": {"bonds_to_the_centre": [{"ligand": "NH2", "count": 1, "distances_Å": {"Si–N": 1.698}, "bond_order": 0.87, "relaxed_force_constant_N_per_m": 419, "ligand's_intrinsic_charge_e": -0.36}, {"ligand": "OiPr", "count": 3, "distances_Å": {"Si–O": 1.636}, "bond_order": 0.75, "relaxed_force_constant_N_per_m": 467, "ligand's_intrinsic_charge_e": -0.46}], "angles_degrees": {"N–Si–O": [103, 113, 114], "O–Si–O": [104, 112, 113]}, "centre's_charge_e": {"intrinsic": 1.74, "Bader": 3.25}, "dipole_moment_D": 0.65, "highest_filled_level_eV": -7.26, "orbital_gap_eV": 7.04, "zero_point_energy_kJ_per_mol": 851.3, "entropy_at_298_K_J_per_mol_K": 593, "strongest_harmonic_infrared_bands_[cm⁻¹,km/mol]": [[1068, 444], [1083, 249], [1157, 240], [1199, 109], [3134, 229]], "atoms_Å": "Si 0.000 0.000 0.000; N -0.075 -0.902 1.436; H 0.737 -0.936 2.029; H -0.925 -0.940 1.973; C -1.613 -2.952 -1.238; C -0.567 -1.977 -1.734; C -0.528 -1.887 -3.244; O -0.852 -0.681 -1.219; H -1.423 -3.955 -1.626; H -2.605 -2.635 -1.568; H -1.604 -2.995 -0.149; H 0.418 -2.300 -1.371; H 0.232 -1.174 -3.567; H -0.300 -2.859 -3.685; H -1.495 -1.551 -3.623; C -1.010 3.643 -0.807; C -1.416 2.186 -0.833; C -2.886 1.989 -0.531; O -0.638 1.493 0.136; H -1.584 4.215 -1.539; H -1.190 4.065 0.183; H 0.051 3.753 -1.038; H -1.207 1.770 -1.826; H -3.141 0.930 -0.571; H -3.118 2.370 0.466; H -3.505 2.520 -1.257; C 2.841 2.030 -0.759; C 2.153 0.827 -1.367; C 3.098 -0.033 -2.178; O 1.600 0.030 -0.328; H 2.136 2.612 -0.165; H 3.258 2.674 -1.537; H 3.654 1.704 -0.107; H 1.347 1.177 -2.028; H 3.543 0.541 -2.992; H 2.573 -0.889 -2.603; H 3.900 -0.408 -1.538"}}, {"species": "iPrOH", "name": "isopropanol", "formula": "C3H8O", "smiles": "CC(C)O", "spin": "singlet"}], "run_times": ["search over shapes, conformers and spins, with the learned potential OrbMol-v2, 4 runs (4 to 45 atoms): 11 to 447 s each on 4 vCPUs (AMD EPYC).", "PBE0-D3(BJ) relaxations and vibrations, in the DFT code, 2 runs (37 to 45 atoms): 249 to 431 s each on 16 vCPUs (AMD EPYC).", "single points in four functionals, with PBE0's charges and bond orders, in the DFT code, 2 runs (37 to 45 atoms): 190 to 332 s each on 16 vCPUs (AMD EPYC).", "PBE0-D3(BJ) relaxations and vibrations, in the DFT code, 2 runs (4 to 12 atoms): 7 to 21 s each on 4 vCPUs (AMD EPYC).", "single points in four functionals, with PBE0's charges and bond orders, in the DFT code, 2 runs (4 to 12 atoms): 15 to 40 s each on 4 vCPUs (AMD EPYC).", "CCSD(T) in a triple-zeta basis, and MP2 in a quadruple-zeta one, in the DFT code, 2 runs (37 to 45 atoms): 63 to 180 s each on one H200.", "CCSD(T) in a triple-zeta basis, and MP2 in a quadruple-zeta one, in the DFT code (4 atoms): 3 s on 4 vCPUs (AMD EPYC).", "CCSD(T) in a triple-zeta basis, and MP2 in a quadruple-zeta one, in the DFT code (12 atoms): 17 s on 8 vCPUs (AMD EPYC).", "search for the saddle point, with the learned potential OrbMol-v2 (49 atoms): 2,291 s on 4 vCPUs (AMD EPYC).", "PBE0-D3(BJ) saddle search and vibrations, in the DFT code (49 atoms): 348 s on 32 vCPUs (AMD EPYC).", "single points in four functionals, with PBE0's charges and bond orders, in the DFT code (49 atoms): 266 s on 32 vCPUs (AMD EPYC)."]}